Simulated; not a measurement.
{"property": "migration barrier, by several methods", "host": "AlN", "host_structure": "wurtzite", "defect": "interstitial Ru", "charge": 2, "unpaired_electrons": 0, "definition": "The highest point of the lowest path that was found on which the guest can travel without end in at least one direction, counted from the defect's lowest form (a form is a relaxed local minimum), at a fixed charge and spin. As for diffusion in equilibrium, the path needn't pass through that form, though a guest that starts there has to get out of it first. The guest may take a host atom's site while that atom stays beside it (within 3.3 Å for the lowest form, unless the path has a lower one, and about 4.7 Å on the way, or 0.3 Å more in the larger cell). It leaves out the energy to form the defect, and any trapping at others. That path is r²SCAN's, for travel within the (0 0 1) plane. A rough first look in r²SCAN tried the charges +4, +3, +2 and +1. This one was taken as the lowest of those over part of the gap. It needn't be the stable one at a given Fermi level.", "in_every_method": "The structures are r²SCAN's, in fixed supercells on the host's r²SCAN lattice, and the other methods' values are at those. A method shares the doubts of those that it builds on. There is no zero-point, thermal or spin–orbit term, and the two functionals have no added dispersion term. The values are for supercells with no spin polarisation, and a state with opposite moments on two parts of the defect can be lower. A charged cell has a uniform background, and no correction, which would nearly cancel in a barrier.", "check_against_measurements": "Only the two functionals were set against measurements of anything like this defect. The search can miss a lower form or path, which no later method would mend, and a measured barrier can include trapping or be along a harder direction.", "methods": [{"method": "r²SCAN", "program": "dft", "how": "Plane-wave PAW DFT, on the host's r²SCAN lattice, with the supercell fixed and all atoms free. Forms were relaxed from many starts and joined by climbing-image elastic bands, in r²SCAN at 420 eV, in 96 sites with one mean-value k-point. The search then went on from its low forms and hops in 300 sites with the Γ point. In all it took 107 relaxations and 90 bands in r²SCAN. r²SCAN's barrier is from single points on the deciding structures, at 520 eV with one mean-value k-point. Those runs were made earlier, and aren't among the times below.", "known_error": "It missed 10 loosely measured barriers of interstitials, most in nitrides, by 0.43 eV on average (at worst 1.15 too low).", "barrier_eV": 3.28}, {"method": "HSE06", "program": "dft", "how": "r²SCAN's value, plus the change from r²SCAN to HSE06 in self-consistent single points, in 96 sites at 520 eV with one mean-value k-point.", "known_error": "With its own structures it did about as well as r²SCAN on those.", "barrier_eV": 3.46}, {"method": "RPA+ on r²SCAN's orbitals", "program": "dft", "how": "r²SCAN's value, plus the change from r²SCAN to exact exchange with random-phase correlation and a local short-range correction, evaluated once on r²SCAN's orbitals. That is for the whole cell of 96 sites at 500 eV, without the cores' correlation, at the one k-point (½, ½, 0).", "known_error": "It wasn't checked on this sort of defect, and was no nearer than r²SCAN to other guests' measured barriers. Another k-point moved its change by up to 0.24 eV in a test with a small gap, and by 0.03 or less in four others.", "barrier_eV": 3.39, "each_run_with_its_scf": ["8.9 minutes on 32 vCPUs, with 18 GiB", "10.1 minutes on 32 vCPUs, with 18 GiB"]}, {"method": "RPA+ on HSE06's orbitals", "program": "dft", "how": "HSE06's value, plus the change from HSE06 to exact exchange with random-phase correlation and a local short-range correction, evaluated once on HSE06's orbitals. That is for the whole cell of 96 sites at 500 eV, without the cores' correlation, at the one k-point (½, ½, 0).", "known_error": "It wasn't checked on this sort of defect, and was no nearer than r²SCAN to other guests' measured barriers. Other k-points moved its change by up to 0.05 eV in five hops in Si and Ge.", "barrier_eV": 3.47, "each_run_with_its_scf": ["10.3 minutes on 32 vCPUs, with 25 GiB", "10.0 minutes on 32 vCPUs, with 25 GiB"]}, {"method": "CCSD(T) embedded in RPA+", "program": "dft", "how": "The value in RPA+ on HSE06's orbitals, plus the change when coupled cluster with singles, doubles and perturbative triples replaces it for 78 electrons on and around 1 Ru, 4 Al and 8 N, in the same cell and at the same k-point. It keeps about 8 to 11 virtual natural orbitals for each occupied one, with an MP2 correction for more. The rest of the crystal stays in RPA+.", "known_error": "It wasn't checked on this sort of defect, and was no nearer than r²SCAN to other guests' measured barriers. A larger region or more virtual orbitals moved it by up to 0.03 eV in five simple closed-shell hops.", "barrier_eV": 3.55, "each_run_with_its_scf_and_rpa": ["73.3 minutes on 60 vCPUs, with 51 GiB", "81.2 minutes on 60 vCPUs, with 51 GiB"]}], "warnings_in_those_runs": {"correlation_precision": "With these settings, the correlated method runs partly below double precision."}, "structures": {"about": "r²SCAN's places in the smaller cell, in Å, of the atoms near the change, at the minimum and then at the saddle, where like atoms are paired by nearness. The saddle needn't lie beside the minimum, so the arrows needn't show a single hop, and an atom's periodic image may be nearer to the guest than the place that is shown. A star marks CCSD(T)'s region.", "unit_cell_ang": [[3.107, 0.0, 0.0], [-1.553, 2.69, 0.0], [0.0, 0.0, 4.978]], "supercell_ang": [[0.0, 0.0, 9.957], [0.0, 10.762, 0.0], [-9.32, 5.381, 0.0]], "atoms": ["Ru* 0.00 0.00 0.00 → 0.57 -1.37 0.68", "Al* 0.00 -1.86 1.82 → -0.75 -2.20 2.34", "N* 1.57 -0.91 1.15 → 1.98 -0.68 1.48", "N* 0.00 -1.79 3.69 → -0.06 -1.82 3.96", "N* 0.00 -3.60 1.17 → -0.06 -3.51 1.14", "N* -1.57 -0.91 1.15 → -1.60 -0.98 1.14", "N* 0.00 1.82 1.15 → 0.01 1.80 1.17", "N* 1.53 0.88 -1.30 → 1.56 0.95 -1.42", "N* 0.00 -1.77 -1.30 → -0.10 -1.83 -1.41", "N* -1.53 0.88 -1.30 → -1.56 0.90 -1.30", "Al* 1.78 -1.03 -0.87 → 1.60 -0.89 -1.44", "Al* -1.78 -1.03 -0.87 → -1.63 -0.89 -0.82", "Al* 0.00 2.06 -0.87 → 0.01 1.78 -0.74", "Al 1.61 0.93 1.82 → 1.59 1.07 1.85", "Al -1.61 0.93 1.82 → -1.53 0.87 1.75", "Al -3.13 -1.81 1.76 → -3.25 -1.82 1.69", "Al -1.56 -4.49 1.76 → -1.63 -4.57 1.68", "Al -1.56 -0.90 4.26 → -1.62 -0.81 4.38", "Al 0.00 -3.60 4.26 → 0.04 -3.68 4.38", "N -3.10 -1.79 3.65 → -3.05 -1.79 3.60", "N -1.55 -4.48 3.65 → -1.52 -4.43 3.59", "Al 0.00 -3.60 -0.72 → -0.03 -3.63 -0.81", "Al 3.13 -1.81 1.76 → 3.29 -1.85 1.86", "N -3.11 -3.59 1.15 → -3.14 -3.61 1.15", "Al 1.56 -0.90 4.26 → 1.57 -0.89 4.26", "Al 1.56 -4.49 1.76 → 1.56 -4.43 1.76"]}, "run_times": ["r²SCAN single point, in the DFT code, 2 runs (97 atoms): 7 s each on 16 vCPUs (AMD EPYC).", "HSE06 single point, in the DFT code, 2 runs (97 atoms): 34 s each on 16 vCPUs (AMD EPYC).", "RPA+ single point on r²SCAN's orbitals, in the DFT code, 2 runs (97 atoms): 536 to 609 s each on 32 vCPUs (AMD EPYC).", "RPA+ single point on HSE06's orbitals, in the DFT code, 2 runs (97 atoms): 601 to 619 s each on 32 vCPUs (AMD EPYC).", "CCSD(T) within RPA+ single point on HSE06's orbitals, in the DFT code, 2 runs (97 atoms): 4,401 to 4,872 s each on 60 vCPUs (Intel Xeon)."]}